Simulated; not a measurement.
{"formula": "Eu2Sn2O7", "space_group": "Fd-3m", "property": "Bader charges", "method": {"name": "r²SCAN, with Bader's analysis of the density", "program": "our DFT code", "known_error": "In our tests on over 100 crystals, our DFT code's and VASP's mean charges of an element differed by 0.01 e in the median, and by about 0.3 e at most, in perchlorates, where our DFT code's match a calculation with all the electrons."}, "notes": ["A Bader charge is not an oxidation state: in a salt it's usually smaller, and in an alloy it also counts how the atoms share the space.", "Our own script averages the atoms' charges, and gives any maximum of the density on a bond between two like atoms of a non-metal or metalloid to those atoms.", "The values leave out spin–orbit coupling.", "The remaining notes are on the crystal's structure and ground state.", "r²SCAN puts Eu's filled 4f levels too high, which narrows the gap of a compound of divalent Eu or closes it, and its volume can be 5% too small. It also binds trivalent Eu too weakly, by about 0.6 eV for each Eu atom beyond its usual error, in our test against measurement.", "Beside the open 4f shell of trivalent Ce, Eu or Yb, the gap in r²SCAN usually opens at the 4f levels, and was 4 to 8 times too narrow in our tests on five oxides.", "r²SCAN can choose the wrong magnetic order, or give one to a crystal that really has none."], "caution": "The crystal's structure or ground state is in some doubt; see the notes after the results.", "values": {"mean_charges_e": {"Eu": 2.1, "Sn": 2.58, "O": -1.34}, "mean_basin_volumes_Å3": {"Eu": 15.1, "Sn": 10.0, "O": 13.5}}, "structure": {"origin_choice": 2, "cell": {"a": 10.507}, "sites": [["Eu", "16c", 0, 0, 0], ["Sn", "16d", 0.5, 0.5, 0.5], ["O", "8a", 0.125, 0.125, 0.125], ["O", "48f", 0.4153, 0.125, 0.125]], "relaxed_in": "r²SCAN", "starting_structure": "a calculated one from the Materials Project"}, "ground_state": {"method": "r²SCAN", "program": "our DFT code", "energy_above_hull_meV_per_atom": 0, "magnetic_order": "ferromagnetic"}, "notes_on_the_results": {"notes": ["The remaining notes are on the crystal's structure and ground state.", "Its Eu has a moment of about 6 μB, which marks it as trivalent, or nearly so. The real trivalent ion has no moment in its ground state, since its orbital moment, which is left out here, cancels its spin. r²SCAN also puts its one empty majority-spin 4f level at or just above the Fermi level, which closes any real gap or makes it far too narrow."]}, "run_times": {"this_property": ["Our DFT code, r²SCAN single point with Bader charges (22 atoms, 128 k-points, spin-polarised): 66 s on 4 vCPUs (AMD EPYC)."]}}